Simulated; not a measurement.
{"title": "Sc dissolved in Ni₂Si", "series": ["Guests in Ni₂Si, on the Ni site", "Guests in Ni₂Si, on the Si site", "Sc in silicides, on a metal's site", "Sc in silicides, on a non-metal's site"], "method": "Plane-wave PAW DFT in our DFT code, in a neutral periodic cell of the ideal crystal, of fixed size, at 0 K, with no zero-point energy or spin–orbit coupling. The learned potential PET-OMat-S 1.0 proposed starting structures, and gives none of the values. r²SCAN relaxed them with quicker settings: a 2×2×2 k-mesh, a smearing of 0.2 eV, coarser grids, larger cores for a host's late metals, and plane waves that fade out around 390 eV. r²SCAN's energies are single points at those structures, on a 7×7×6 mesh (interpolated from a coarser one) with that cutoff at 510 eV and a search for lower electronic and magnetic states, and are extrapolated from a smearing of 0.1 eV to none. PBEsol, RPBE and optB86b-vdW gave single points on the coarse mesh, with spin only where r²SCAN has moments and with those structures stretched to each one's own lattice, and take r²SCAN's correction for the mesh.", "definitions": "A solution energy is that of putting one guest atom in the crystal, and is positive where that costs energy. The guest comes from hexagonal close-packed Sc. A removed host atom goes to a reservoir at either of two limits. Each is where the host meets that pure element (face-centred cubic Ni; diamond-cubic Si) or, if that comes first, where the other element's vacancies cost nothing. Each method has its own limits, which are named as in r²SCAN. These are outer bounds, which ignore antisites, the host's other compounds and any that the guest would form. A relaxation volume is by how much the defect would swell the crystal at a fixed shape (which the bulk modulus also assumes), from the cell's pressure. The strain energy is roughly what that swelling would take off the solution energy, and hasn't been taken off. A route's highest saddle includes the making of any vacancy, and so is its activation energy in equilibrium, along its easiest direction. Routes and sites that aren't listed aren't compared, and may be lower.", "known_errors": "These solution energies haven't been checked against measurements. In compounds, activation energies were on average 51% off the measured ones, and 9 of 10 were too high. That misses our mark for the values. In tests, a final mesh 1.6 times as dense moved 9 solution energies by 0.03 eV on average (0.9% of their size, and 0.06 eV at most). Cells of twice the size moved 15 solution energies by 0.05 eV on average (1.4% of their size, and 0.19 eV at most). VASP in our DFT code's place moved 9 solution energies by 0.01 eV on average (0.3% of their size, and 0.03 eV at most).", "host": {"name": "Ni₂Si", "structure": "Co₂Si type", "space_group": "Pnma (62)", "r²SCAN lattice constants, Å": [4.93, 3.698, 7.01], "r²SCAN bulk modulus, GPa": 219, "supercell": "96 sites, at least 10.19 Å from their images", "formation energy, eV per atom": {"r²SCAN": -0.53, "PBEsol": -0.62, "RPBE": -0.51, "optB86b-vdW": -0.54}, "r²SCAN mean Bader charges, e": {"Ni": -0.28, "Si": 0.56}, "r²SCAN chemical potentials, in eV from the pure elements'": {"Ni-rich": {"Ni": 0.0, "Si": -1.58}, "Si-rich": {"Ni": -0.79, "Si": 0.0}}}, "sites": {"on the Ni site": {"solution energy, eV": {"against pure Ni": {"r²SCAN": 0.5, "PBEsol": 0.6, "RPBE": 0.37, "optB86b-vdW": 0.33}, "Ni-rich": {"r²SCAN": 0.5, "PBEsol": 0.6, "RPBE": 0.37, "optB86b-vdW": 0.33}, "Si-rich": {"r²SCAN": -0.29, "PBEsol": -0.34, "RPBE": -0.4, "optB86b-vdW": -0.47}}, "agreement": "r²SCAN, PBEsol, RPBE and optB86b-vdW put its value against pure Ni from 0.33 to 0.60 eV, a spread of 54% of r²SCAN's value.", "in r²SCAN": {"guest's nearest atoms' distances, Å": {"Ni": [2.59, 2.59, 2.6, 2.6, 2.65, 2.7, 2.7, 2.75, 3.24, 3.24], "Si": [2.59, 2.59, 2.64, 2.67, 2.67, 3.28]}, "guest's Bader charge, e": 1.5, "guest's Bader volume, Å³": 9.0, "guest's moment, μB": 0.0, "relaxation volume, Å³": 12.1, "those distances in the perfect crystal, Å": {"Si": [2.32, 2.32, 2.39, 2.55, 2.55], "Ni": [2.54, 2.54, 2.54, 2.54, 2.56, 2.61, 2.69, 2.69]}, "guest's distance from the site, Å": 0.04, "largest move of a host atom, Å": 0.32, "strain energy of the fixed cell, eV": 0.1, "atoms around the guest (x y z from it, Å)": "Ni 2.51 0.00 0.64; Si -1.59 1.95 -0.63; Si -1.59 -1.95 -0.63; Ni 0.69 0.00 2.50; Ni 1.54 -1.83 -1.02; Ni 1.54 1.83 -1.02; Si 1.04 0.00 -2.43; Ni -2.57 0.00 0.65; Si 1.30 1.92 1.33; Si 1.30 -1.92 1.33; Ni -1.07 -1.86 1.63; Ni -1.07 1.86 1.63; Ni -2.08 0.00 -1.81; Ni -0.46 1.75 -2.69; Ni -0.46 -1.75 -2.69; Si -1.60 0.00 2.86", "each Wyckoff site's energy over the lowest, with the quicker settings, eV": [["4c", 0.0], ["4c", 0.75]]}}, "on the Si site": {"solution energy, eV": {"against pure Si": {"r²SCAN": 0.65, "PBEsol": 0.8, "RPBE": 0.58, "optB86b-vdW": 0.44}, "Ni-rich": {"r²SCAN": -0.93, "PBEsol": -1.07, "RPBE": -0.96, "optB86b-vdW": -1.17}, "Si-rich": {"r²SCAN": 0.65, "PBEsol": 0.8, "RPBE": 0.58, "optB86b-vdW": 0.44}}, "agreement": "r²SCAN, PBEsol, RPBE and optB86b-vdW put its value against pure Si from 0.44 to 0.80 eV, a spread of 55% of r²SCAN's value.", "in r²SCAN": {"guest's nearest atoms' distances, Å": {"Ni": [2.43, 2.43, 2.47, 2.47, 2.49, 2.49, 2.53, 2.62, 2.69, 2.69], "Si": [3.01, 3.04, 3.04, 3.13]}, "guest's Bader charge, e": 1.47, "guest's Bader volume, Å³": 8.9, "guest's moment, μB": 0.0, "relaxation volume, Å³": 7.8, "those distances in the perfect crystal, Å": {"Ni": [2.29, 2.29, 2.29, 2.3, 2.32, 2.32, 2.39, 2.55, 2.55, 2.68]}, "guest's distance from the site, Å": 0.13, "largest move of a host atom, Å": 0.22, "strain energy of the fixed cell, eV": 0.04, "atoms around the guest (x y z from it, Å)": "Ni 0.72 -1.99 1.19; Ni 0.72 1.99 1.19; Ni -1.21 1.99 -0.80; Ni -1.21 -1.99 -0.80; Ni -0.80 0.00 2.36; Ni -0.07 0.00 -2.49; Ni 2.52 0.00 0.27; Ni -2.61 0.00 0.31; Ni 1.29 1.93 -1.37; Ni 1.29 -1.93 -1.37; Si -2.29 0.00 -1.95; Si -1.91 1.84 1.48; Si -1.91 -1.84 1.48; Si 2.40 0.00 -2.01; Ni 1.71 0.00 2.70"}}}, "compared": {"Ni-rich": {"lowest of these sites": {"r²SCAN": "Si site", "PBEsol": "Si site", "RPBE": "Si site", "optB86b-vdW": "Si site"}, "each route's highest saddle over the guest on its lowest site, eV": {"by Ni vacancies": {"r²SCAN": 4.15, "PBEsol": 4.44, "RPBE": 3.87, "optB86b-vdW": 4.17}}}, "Si-rich": {"lowest of these sites": {"r²SCAN": "Ni site", "PBEsol": "Ni site", "RPBE": "Ni site", "optB86b-vdW": "Ni site"}, "each route's highest saddle over the guest on its lowest site, or in a pair with a vacancy where that lies lower, eV": {"by Ni vacancies": {"r²SCAN": 1.98, "PBEsol": 1.94, "RPBE": 1.77, "optB86b-vdW": 1.87}}, "such a pair's depth under the lowest site, with its vacancy paid for and with no clusters, eV": {"on Ni sites": {"r²SCAN": 0.06, "PBEsol": 0.1, "RPBE": -0.01, "optB86b-vdW": 0.0}}}}, "run_times": ["r²SCAN relaxation of the perfect supercell, in our DFT code (96 atoms): 31 s on 16 vCPUs (AMD EPYC).", "r²SCAN single points at the full cutoff, on the fine mesh with a search for lower electronic states, and on the coarse mesh, in our DFT code, 3 runs (96 atoms): 29 to 45 s each on one H100.", "single points in PBEsol, RPBE, optB86b-vdW, in our DFT code, 3 runs (96 atoms): 10 to 16 s each on one H100.", "relaxations of a reference crystal or molecule in each functional, in our DFT code, 8 runs (1 to 12 atoms): 6 to 52 s each on 8 vCPUs (AMD EPYC).", "a search for single sites' forms with the learned potential PET-OMat-S 1.0, which only proposes structures, 2 runs (96 atoms): 40 to 66 s each on 4 vCPUs (AMD EPYC).", "r²SCAN relaxations of one site, in our DFT code, 2 runs (96 atoms): 52 to 99 s each on 8 vCPUs (AMD EPYC 9755)."]}